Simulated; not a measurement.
{"formula": "Rb2Mg5As4", "space_group": "Cmcm", "property": "point defect", "of": {"defect": "C on As's site", "site": ["As", "8g", 0.1567, 0.7452, 0.25]}, "method": {"name": "HSE06 supercell at one k-point, with the atoms held where r²SCAN+rVV10 left them after a search in PBEsol, and corrected for its size", "program": "VASP 6.6.1, with our DFT code for the band gap and the permittivities, and pydefect 0.10.1 for the correction", "known_error": "Only two deep acceptors' levels were checked, which were 0.06 and 0.13 eV deeper than measured; it binds localised holes less deeply than our study in r²SCAN, by up to 2 eV in the widest gaps."}, "notes": ["Charges from +1 to −1 were calculated, in a supercell of 66 atoms whose images lie 12.2 Å apart. There, at one mean-value k-point, away from Γ, VASP relaxed eleven defect structures with PBEsol, and then, with r²SCAN+rVV10, the best at each charge that the defect held. A relaxation stops, often at its first step in the second functional, once it is predicted to gain under 4 meV more in the first or 8 meV in the second, and that gain is counted. One that runs out of steps may have up to 50 meV left. The size correction (after Kumagai and Oba) uses a static permittivity of 11.1 to 12.8 by axis. Of two sites it is on the one that is lowest at a charge of −1, by 0.05 eV in PBEsol. Its other charges were started only there, and on another site its levels may differ.", "Only the nearest neighbours are listed, so longer bonds may be left out.", "The remaining notes are on the crystal's structure and ground state.", "The gap in r²SCAN+rVV10 is typically 20 to 30% too narrow, by our tests."], "caution": "Some of these results are doubtful; see the notes after them.", "structure": {"cell": {"a": 12.218, "b": 7.332, "c": 12.309}, "sites": [["Rb", "8e", 0.2123, 0, 0], ["Mg", "4c", 0, 0.0061, 0.25], ["Mg", "8f", 0, 0.3588, 0.6093], ["Mg", "8g", 0.1441, 0.3741, 0.25], ["As", "8f", 0, 0.2726, 0.0964], ["As", "8g", 0.1567, 0.7452, 0.25]], "relaxed_in": "r²SCAN+rVV10", "starting_structure": "a guess, made by putting other elements into another crystal's structure, and relaxing or resizing it with learned potentials"}, "values": {"host_band_gap_eV": 2.1, "stable_charges": [1, 0, -1], "further_charges_may_be_stable": true, "transition_levels": [{"charges": "+1/0", "above_valence_band_eV": 0.13, "below_conduction_band_eV": 1.97}, {"charges": "0/-1", "above_valence_band_eV": 0.53, "below_conduction_band_eV": 1.57}]}, "ground_state": {"method": "r²SCAN+rVV10", "program": "our DFT code", "energy_above_hull_meV_per_atom": 0, "magnetic_order": "none"}, "notes_on_the_results": {"notes": ["VASP then ran HSE06 on four of the defect's structures and on the perfect cell, with the atoms held. Those are the states that were stable in r²SCAN or might become so, and the hybrid hasn't tested any other charge. The valence-band top is the perfect cell's highest level, moved by r²SCAN's step from its k-point to the true top, and the gap of 2.1 eV is HSE06's by our DFT code.", "As the Fermi level rises through the gap, the defect's charge goes from +1 to 0, then −1. (+1/0) lies 0.13 eV above the valence-band top and 1.97 eV below the conduction-band bottom. (0/−1) lies 0.53 eV above the valence-band top and 1.57 eV below the conduction-band bottom.", "Counting from the valence-band top, the study from r²SCAN+rVV10's energies, in the same gap, has (0/−1) at 0.69 eV. That study's energy at a charge of 0 isn't plain r²SCAN's, whose self-interaction tends to spread a carrier. The trapped hole's energy is taken from its orbital, as calculated in the same structure without that carrier.", "At a charge of −1, it has 5 Mg at 2.23 to 2.28 Å and 2 Rb at 3.80 Å, where As had 5 Mg at 2.61 to 2.73 Å and 2 Rb at 3.66 Å, and lies 0.3 Å off the site. At a charge of 0, with one unpaired electron and 57% of the atoms' spin on one C, it has 5 Mg at 2.28 to 2.37 Å, where As had 5 Mg at 2.61 to 2.73 Å and 2 Rb at 3.66 Å (of which 2 Rb are now 3.88 Å away), and lies 0.3 Å off the site. At a charge of +1, it has 4 Mg at 2.15 to 2.42 Å and 1 As at 2.52 Å, where As had 5 Mg at 2.61 to 2.73 Å and 2 Rb at 3.66 Å (of which 2 Rb are now 4.09 Å away and 1 Mg is now 3.99 Å away), and lies 1.1 Å off the site.", "With self-interaction taken out, the study in r²SCAN traps a hole 0.69 eV from the valence-band top, at a charge of 0. Methods can differ by half an eV or more on such a carrier, even on one structure.", "No starting structure put a second hole into the first one's distortion, so a state with two may lie lower than any here, which would deepen its level or add one."]}, "run_times": {"this_property": ["Our DFT code, r²SCAN single point (22 atoms, 16 k-points): 16 s on 4 vCPUs (Intel Xeon).", "Our DFT code, r²SCAN single point (22 atoms, 81 k-points): 9 s on 16 vCPUs (AMD EPYC).", "Our DFT code, r²SCAN single point with band energies, 2 runs (22 atoms, 16 k-points): 6 s (bands at 17 k-points) and 18 s (bands at 43 k-points) on 16 vCPUs.", "Our DFT code, r²SCAN single point with band energies, 2 runs (22 atoms): 28 s (16 k-points, bands at 8 k-points) and 37 s (32 k-points, bands at 4 k-points) on 4 vCPUs (Intel Xeon).", "Our DFT code, HSE06 single point with band energies (22 atoms, 24 k-points, bands at 1 k-point): 1.9 min on 32 vCPUs (Intel Xeon).", "Our DFT code, r²SCAN DFPT Γ-point phonons, permittivity and Born charges with their ground state (22 atoms, 32 k-points, further k-points of its own for the field's response): 2.5 min on 16 vCPUs (AMD EPYC).", "pydefect, finite-size charge corrections, 18 runs: 2 to 3 s each on 4 vCPUs, summing to 39 s.", "Its runs, timed or not, include those on the perfect crystal, and the semilocal search for the defect's structures."]}}